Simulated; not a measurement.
{"material": "amorphous Ge₃₈Sb₂₄Se₃₈", "family": "infrared chalcogenide glasses", "design": {"base": "Sb", "second": "Ge", "second_percent": 38, "third": "Se", "third_percent": 38, "fourth": null, "fourth_percent": 0}, "nominal_atomic_percent": {"Ge": 38.0, "Sb": 24.0, "Se": 38.0}, "method": "One cell of this glass, which learned potentials quenched from the melt and DFT then relaxed. One cell's values scatter about the glass's. The melts were cooled under a load, which was chosen to bring six trial glasses near their measured densities. So fast a quench leaves more disorder than a real glass has, and the composition may really crystallise or unmix. The cells were relaxed in r²SCAN+rVV10 at one k-point, without spin, first by VASP and then more tightly by our DFT code, which moved this cell's atoms by up to 0.22 Å. The density, the neighbours, the spectrum and HSE06's levels are our DFT code's, of the cells as it left them. The moduli, the formation energy and any dielectric constant are VASP's, of the cells as VASP had left them. A cell counts as relaxed if no force is over 0.15 eV/Å. A learned potential proposes how the ions follow a strain or a field, and directions in which it slides are pinned. That can leave one cell's modulus a fifth too high. The moduli are Voigt's averages, an upper bound. Neighbours are counted within 0.4 Å of the sum of their covalent radii but not across four-membered rings, and their means are over the atoms. The mean bond length averages each kind of bond's median. The formation energy is from the elements' crystals and molecules, whose runs had their own cutoff and k-meshes, with no correction. The electrons' responses are plain r²SCAN's. The spectrum is our DFT code's, of independent electrons on a 2×2×2 mesh, with the empty bands raised by HSE06's shift. Tauc's line is fitted where α is 100,000 to 400,000 per cm. The index is at 1550 nm, from that spectrum alone. The index leaves out the defects' absorption, below the Tauc gap or under 0.25 eV in r²SCAN. A nearly gapless cell's index can be a fifth from the others'. In plain r²SCAN this cell's gap is 0.38 eV at Γ, but 0.16 eV on the spectrum's mesh, so a gap at Γ overstates its band gap.", "check_against_measurements": {"summary": "Against measurements on chalcogenide films and glasses, this method's mean error, and its root-mean-square error in a change, were: density 3% low and 4% (32 cases, and 1 with no value); Young's modulus 14% low and 20% (32 cases); index 7% high and 11% (18 cases); dielectric constant κ 4% high and 24% (8 cases, and 2 with no value); Tauc gap 22% low and 29% (27 cases). Over amorphous materials of all sorts, they were 1% high and 2% for 50 bond lengths, and 1% high and 13% for 53 coordination numbers. Between like materials the Tauc gap did no better than predicting no change. There were too few cases to judge dielectric constant κ. No formation energy or thermal conductivity was compared. The check didn't have our DFT code's relaxation, spectra and levels, so the errors with those are untested.", "properties": {"density": {"bar": "met", "least_change_taken_as_resolved": "10%"}, "Young's modulus": {"bar": "missed, with an error in a change of 20%, against a bar of 13% and 44% for predicting no change", "least_change_taken_as_resolved": "22%"}, "refractive index": {"bar": "missed, with an error in a change of 11%, against a bar of 3.5% and 22% for predicting no change", "least_change_taken_as_resolved": "13%"}, "mean bond length": {"bar": "missed, with an error in a change of 2.7% among films, against a bar of 2% and 22% for predicting no change", "least_change_taken_as_resolved": "4%"}, "mean coordination number": {"bar": "missed, with an error in a change of 13% (15% among films), against a bar of 10% and 69% for predicting no change", "least_change_taken_as_resolved": "17%"}}, "failed": {"Tauc gap, between like materials": "an error in a change of 29%, against a bar of 9% and 24% for predicting no change"}}, "atoms_in_the_cell": {"Ge": 38, "Sb": 24, "Se": 38}, "density_g_per_cm3": 5.188, "youngs_modulus_gpa": null, "mean_coordination": 3.02, "mean_bond_length_angstrom": 2.561, "formation_energy_ev_per_atom": -0.041, "refractive_index": null, "tauc_gap_ev": 0.593, "bulk_modulus_gpa": null, "shear_modulus_gpa": null, "hse06_gap_between_levels_at_gamma_ev": 0.597, "failures": ["It gave no response to a field. As VASP had left it, its gap in r²SCAN is under 0.25 eV on the spectrum's finer mesh, which is too narrow for a finite field, and its response is left out."], "structure_from_the_learned_potential": {"cubic_cell_side_angstrom": 13.998, "positions_angstrom": {"Ge": [[4.805, 8.902, 0.74], [5.258, 9.052, 3.232], [8.352, 6.224, 7.057], [10.192, 13.145, 6.758], [10.661, 4.561, 12.975], [3.197, 8.688, 4.681], [8.834, 5.343, 11.441], [5.805, 13.892, 13.089], [5.118, 1.089, 3.345], [4.795, 8.816, 10.468], [11.502, 13.92, 4.75], [4.419, 2.02, 7.65], [7.716, 2.099, 6.4], [10.926, 0.288, 12.182], [6.033, 1.677, 9.467], [9.672, 5.315, 9.088], [2.302, 2.474, 8.822], [13.952, 4.554, 2.036], [8.25, 10.079, 7.393], [9.981, 3.099, 6.281], [0.655, 2.359, 2.982], [3.454, 12.475, 3.748], [4.177, 11.083, 13.709], [11.769, 8.588, 8.176], [1.799, 5.237, 5.805], [9.679, 13.082, 1.008], [11.739, 13.143, 2.415], [2.395, 12.808, 10.349], [2.233, 10.986, 12.137], [7.9, 0.62, 0.146], [13.821, 11.222, 12.905], [5.874, 11.004, 10.069], [0.345, 10.924, 4.462], [5.896, 7.971, 12.553], [12.837, 12.23, 9.45], [1.512, 5.785, 3.445], [3.011, 7.228, 6.741], [0.165, 13.818, 2.628]], "Sb": [[6.417, 12.842, 6.272], [2.241, 2.68, 5.309], [8.055, 3.899, 3.002], [7.241, 6.275, 1.533], [13.438, 4.897, 6.968], [10.378, 3.342, 1.396], [6.831, 4.273, 12.831], [0.319, 5.817, 9.555], [9.429, 7.993, 0.617], [8.533, 8.015, 11.873], [11.378, 10.502, 2.662], [8.489, 11.261, 9.731], [1.206, 8.35, 2.914], [5.851, 4.064, 6.636], [11.597, 5.699, 2.472], [8.029, 0.201, 8.385], [3.119, 3.922, 13.981], [4.964, 2.137, 11.834], [3.877, 5.583, 2.222], [12.946, 3.448, 11.947], [0.981, 8.351, 8.152], [12.613, 1.351, 13.947], [5.34, 7.33, 8.228], [0.585, 5.242, 13.532]], "Se": [[4.918, 5.85, 12.083], [6.601, 2.239, 1.417], [4.115, 0.259, 6.101], [2.445, 8.946, 10.913], [6.271, 11.525, 12.478], [13.915, 13.395, 5.111], [10.752, 3.222, 8.564], [13.201, 7.684, 6.257], [2.407, 1.885, 1.394], [1.492, 11.635, 2.279], [4.655, 3.474, 3.951], [8.919, 11.453, 5.512], [8.865, 11.123, 2.036], [2.641, 10.857, 5.616], [7.186, 7.774, 3.753], [2.785, 4.66, 9.546], [11.66, 2.319, 4.742], [0.355, 13.501, 13.262], [12.584, 10.467, 10.987], [11.732, 11.414, 7.512], [11.496, 6.76, 9.849], [9.935, 5.293, 5.361], [0.995, 12.386, 8.487], [6.839, 3.935, 9.121], [8.892, 1.628, 12.164], [5.663, 11.385, 3.33], [2.022, 1.148, 10.868], [11.814, 0.323, 9.959], [0.366, 2.238, 7.445], [5.955, 9.516, 6.878], [4.052, 13.286, 0.603], [4.557, 12.806, 9.255], [7.473, 0.584, 4.495], [2.641, 7.837, 0.682], [11.608, 6.632, 13.93], [12.849, 9.797, 0.58], [9.7, 8.291, 6.705], [10.207, 12.149, 12.879]]}}, "structure_relaxed_by_dft": {"cubic_cell_side_angstrom": 14.06, "positions_angstrom": {"Ge": [[4.859, 8.945, 0.748], [5.317, 9.111, 3.281], [8.448, 6.144, 7.152], [10.319, 12.985, 6.939], [10.7, 4.533, 13.068], [3.195, 8.726, 4.632], [8.815, 5.266, 11.534], [5.943, 13.985, 13.108], [5.031, 0.967, 3.668], [4.791, 8.911, 10.439], [11.518, 13.88, 4.866], [4.423, 2.152, 7.658], [7.767, 2.197, 6.474], [11.026, 0.248, 12.188], [6.08, 1.835, 9.448], [9.744, 5.286, 9.207], [2.275, 2.454, 8.816], [13.991, 4.608, 2.089], [8.18, 10.11, 7.316], [10.043, 3.141, 6.319], [0.375, 2.352, 3.036], [3.49, 12.451, 3.762], [4.221, 11.165, 13.819], [11.608, 8.674, 8.418], [1.728, 5.218, 5.807], [9.639, 13.096, 1.01], [11.608, 13.25, 2.479], [2.46, 12.911, 10.483], [2.276, 11.083, 12.246], [8.013, 0.683, 0.14], [13.884, 11.31, 12.961], [5.933, 11.097, 10.145], [0.4, 11.038, 4.174], [5.895, 8.028, 12.524], [12.98, 12.196, 9.446], [1.537, 5.821, 3.445], [2.983, 7.222, 6.68], [0.002, 13.919, 2.396]], "Sb": [[6.592, 12.984, 6.463], [2.011, 2.614, 5.327], [8.074, 3.976, 2.924], [7.192, 6.356, 1.539], [13.434, 5.014, 7.049], [10.462, 3.403, 1.48], [6.768, 4.274, 12.951], [0.384, 5.883, 9.614], [9.424, 8.022, 0.544], [8.517, 7.947, 11.86], [11.331, 10.583, 2.632], [8.49, 11.319, 9.614], [1.27, 8.349, 2.803], [5.906, 4.191, 6.612], [11.642, 5.854, 2.411], [8.118, 0.385, 8.495], [3.081, 3.774, 0.11], [5.027, 2.124, 11.828], [3.919, 5.495, 2.292], [13.026, 3.469, 12.039], [0.993, 8.387, 8.11], [12.7, 1.319, 13.95], [5.317, 7.398, 8.171], [0.64, 5.196, 13.644]], "Se": [[4.877, 5.887, 12.173], [6.695, 2.178, 1.498], [4.231, 0.269, 6.201], [2.45, 9.095, 10.923], [6.357, 11.593, 12.547], [14.015, 13.444, 4.947], [10.827, 3.207, 8.62], [13.063, 7.78, 6.461], [2.276, 1.825, 1.566], [1.895, 11.483, 2.142], [4.627, 3.462, 4.002], [9.031, 11.441, 5.475], [8.828, 11.005, 1.813], [2.528, 10.87, 5.605], [7.234, 7.77, 3.793], [2.779, 4.652, 9.584], [11.698, 2.24, 4.851], [0.406, 13.604, 13.213], [12.704, 10.437, 11.021], [12.166, 11.433, 7.347], [11.501, 6.764, 10.024], [10.08, 5.343, 5.437], [1.117, 12.419, 8.6], [6.781, 4.124, 9.154], [9.06, 1.711, 12.233], [5.716, 11.446, 3.46], [2.017, 1.205, 10.914], [11.874, 0.214, 9.939], [0.29, 2.276, 7.494], [5.871, 9.555, 6.789], [4.178, 13.41, 0.555], [4.627, 12.948, 9.404], [7.523, 0.625, 4.591], [2.698, 7.864, 0.613], [11.624, 6.701, 13.921], [12.976, 9.898, 0.649], [9.665, 8.279, 6.786], [10.296, 12.207, 12.934]]}}, "structure_as_vasp_had_left_it": {"cubic_cell_side_angstrom": 14.054, "positions_angstrom": {"Ge": [[4.875, 8.94, 0.764], [5.268, 9.134, 3.306], [8.422, 6.14, 7.145], [10.338, 13.067, 6.854], [10.678, 4.539, 13.085], [3.156, 8.715, 4.66], [8.81, 5.268, 11.539], [5.923, 13.981, 13.133], [5.107, 0.975, 3.591], [4.791, 8.924, 10.434], [11.594, 13.914, 4.808], [4.409, 2.153, 7.65], [7.785, 2.195, 6.45], [10.992, 0.237, 12.21], [6.092, 1.829, 9.436], [9.726, 5.276, 9.198], [2.264, 2.413, 8.859], [13.999, 4.565, 2.029], [8.212, 10.131, 7.303], [10.062, 3.145, 6.285], [0.457, 2.284, 2.963], [3.391, 12.49, 3.805], [4.226, 11.138, 13.786], [11.633, 8.652, 8.394], [1.762, 5.203, 5.779], [9.653, 13.074, 1.025], [11.671, 13.144, 2.461], [2.458, 12.909, 10.498], [2.256, 11.063, 12.242], [8.007, 0.673, 0.174], [13.86, 11.258, 13.017], [5.924, 11.115, 10.129], [0.321, 10.994, 4.33], [5.921, 8.055, 12.511], [12.958, 12.212, 9.467], [1.568, 5.778, 3.396], [3.008, 7.194, 6.688], [0.112, 13.74, 2.316]], "Sb": [[6.613, 12.975, 6.436], [2.118, 2.609, 5.333], [8.061, 4.054, 2.942], [7.23, 6.461, 1.536], [13.453, 4.944, 7.009], [10.449, 3.433, 1.516], [6.748, 4.295, 12.957], [0.364, 5.831, 9.588], [9.472, 8.138, 0.519], [8.545, 7.96, 11.819], [11.217, 10.507, 2.74], [8.494, 11.325, 9.618], [1.236, 8.322, 2.814], [5.922, 4.198, 6.593], [11.687, 5.879, 2.416], [8.147, 0.379, 8.472], [3.083, 3.819, 14.047], [5.032, 2.126, 11.823], [3.951, 5.498, 2.207], [12.987, 3.45, 12.047], [0.993, 8.353, 8.108], [12.631, 1.326, 14.008], [5.357, 7.42, 8.17], [0.621, 5.231, 13.587]], "Se": [[4.888, 5.927, 12.122], [6.695, 2.214, 1.496], [4.269, 0.266, 6.177], [2.445, 9.073, 10.914], [6.356, 11.591, 12.54], [0.003, 13.44, 4.953], [10.842, 3.213, 8.593], [13.071, 7.743, 6.439], [2.313, 1.841, 1.436], [1.74, 11.446, 2.214], [4.599, 3.428, 3.987], [9.074, 11.45, 5.442], [8.743, 11.037, 1.872], [2.526, 10.86, 5.658], [7.206, 7.82, 3.826], [2.766, 4.631, 9.6], [11.759, 2.28, 4.822], [0.367, 13.575, 13.341], [12.686, 10.45, 11.04], [12.083, 11.438, 7.391], [11.482, 6.757, 10.024], [10.065, 5.355, 5.413], [1.104, 12.422, 8.612], [6.778, 4.13, 9.141], [9.02, 1.695, 12.238], [5.619, 11.482, 3.446], [1.972, 1.19, 10.97], [11.861, 0.238, 9.968], [0.301, 2.253, 7.511], [5.889, 9.598, 6.795], [4.141, 13.369, 0.56], [4.617, 12.963, 9.38], [7.562, 0.627, 4.558], [2.728, 7.818, 0.634], [11.62, 6.703, 13.914], [12.856, 9.861, 0.675], [9.668, 8.275, 6.78], [10.245, 12.177, 12.926]]}}, "electronic_dielectric_constant": null, "notes_on_the_results": {"why_null": "Values of refractive_index that aren't known to be sound are left out. Values of youngs_modulus_gpa, bulk_modulus_gpa and shear_modulus_gpa that aren't known to be sound are left out."}, "run_times": ["melt and quench on a learned NEP in LAMMPS, and an anneal on PET-MAD-S 1.6, 6 runs (100 atoms): 1,256 to 1,681 s each on 4 vCPUs (AMD EPYC).", "r²SCAN+rVV10 relaxation in our DFT code, 6 runs (100 atoms): 61 to 152 s each on 8 vCPUs (AMD EPYC).", "r²SCAN optical spectrum and HSE06 levels in our DFT code, 6 runs (100 atoms): 119 to 236 s each on 16 vCPUs (AMD EPYC, Intel Xeon)."]}